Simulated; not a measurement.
{"formula": "K3IrBr6", "space_group": "P2_1/c", "property": "electric field gradients and quadrupole couplings", "method": {"name": "r²SCAN+rVV10", "program": "dft", "known_error": "These runs use's own PAW data, which differ from the ground state's."}, "notes": ["The gradients are for atoms at rest. Vzz is the tensor's principal value of largest size. A coupling is the size of eQVzz/h, for the isotope's tabulated quadrupole moment Q (Stone, IAEA, INDC(NDS)-0833, 2021). A site's number counts its element's sites in the structure's order.", "Spin–orbit coupling is left out, which can move the gradients at and beside Ir. In our tests it moved some heavy elements' by next to nothing, and Bi's in Bi₂Se₃ by over half.", "The remaining notes are on the crystal's structure and ground state.", "In our tests on compounds of Rh, Ir, Pd, Pt or Au with oxygen or a halogen, the gap in r²SCAN+rVV10 was typically 30 to 50% narrower than HSE06's, which may itself be too wide.", "With spin–orbit coupling a gap in r²SCAN+rVV10 is usually too narrow, so it needn't be nearer the real one than the gap without."], "structure": {"cell": {"a": 7.339, "b": 7.897, "c": 12.969, "beta": 123.81}, "sites": [["K", "2a", 0, 0, 0], ["K", "4e", 0.2908, 0.0905, 0.7577], ["Ir", "2d", 0.5, 0, 0.5], ["Br", "4e", 0.1743, 0.0214, 0.2812], ["Br", "4e", 0.2681, 0.6598, 0.0533], ["Br", "4e", 0.3994, 0.2246, 0.0518]], "relaxed_in": "r²SCAN+rVV10", "starting_structure": "a calculated one from the Alexandria database"}, "values": {"sites": {"K1": {"Vzz_1e21_V_per_m2": 0.43, "asymmetry": 0.47, "isotope": "39K", "quadrupole_coupling_size_MHz": 0.629, "highest_NQR_line_MHz": 0.326}, "K2": {"Vzz_1e21_V_per_m2": -1.01, "asymmetry": 0.46, "isotope": "39K", "quadrupole_coupling_size_MHz": 1.48, "highest_NQR_line_MHz": 0.765}, "Ir": {"Vzz_1e21_V_per_m2": 1.76, "asymmetry": 0.2, "Vzz_axis": "towards a neighbouring Br", "isotope": "191Ir", "quadrupole_coupling_size_MHz": 34.7, "highest_NQR_line_MHz": 17.5}, "Br1": {"Vzz_1e21_V_per_m2": 40.1, "asymmetry": 0.09, "isotope": "79Br", "quadrupole_coupling_size_MHz": 299, "highest_NQR_line_MHz": 150}, "Br2": {"Vzz_1e21_V_per_m2": 39.6, "asymmetry": 0.0, "isotope": "79Br", "quadrupole_coupling_size_MHz": 296, "highest_NQR_line_MHz": 148}, "Br3": {"Vzz_1e21_V_per_m2": 40.1, "asymmetry": 0.08, "isotope": "79Br", "quadrupole_coupling_size_MHz": 299, "highest_NQR_line_MHz": 150}}}, "ground_state": {"method": "r²SCAN+rVV10", "program": "dft", "energy_above_hull_meV_per_atom": 32, "magnetic_order": "none"}, "notes_on_the_results": {"notes": ["By Löwdin's projections in the DFT code, Ir's d orbitals hold 7.77 electrons, and dxy + dx²−y² − (dxz + dyz)/2 − dz² is +0.01, with z along the axis of Vzz. These counts move charge from anions to cations, so they compare only between sites with like neighbours, and to about 0.03 electron. A positive imbalance makes Vzz more positive, but uneven p orbitals, which aren't counted, often outweigh it.", "The gradient at Ir is less sure than the known error says."]}, "run_times": {"this_property": ["r²SCAN+rVV10 single point with electric field gradients (20 atoms, 72 k-points): 52 s on 4 vCPUs (Intel Xeon).", "r²SCAN+rVV10 single point (20 atoms, 72 k-points): 27 s on 16 vCPUs (Intel Xeon).", "Together these used 11 vCPU-minutes."]}}